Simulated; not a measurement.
{"formula": "YCuAu4Ga2", "space_group": "R-3m", "property": "electric field gradients and quadrupole couplings", "method": {"name": "r²SCAN", "program": "dft", "known_error": "These runs use's own PAW data, which differ from the ground state's."}, "notes": ["The gradients are for atoms at rest. Vzz is the tensor's principal value of largest size. A coupling is the size of eQVzz/h, for the isotope's tabulated quadrupole moment Q (Stone, IAEA, INDC(NDS)-0833, 2021). A site's number counts its element's sites in the structure's order.", "Spin–orbit coupling is left out, which can move the gradients at and beside Au. In our tests it moved some heavy elements' by next to nothing, and Bi's in Bi₂Se₃ by over half."], "caution": "Some of these results are doubtful; see the notes after them.", "structure": {"cell": {"a": 4.39, "c": 25.969}, "sites": [["Y", "3a", 0, 0, 0], ["Cu", "3b", 0, 0, 0.5], ["Au", "6c", 0, 0, 0.1348], ["Au", "6c", 0, 0, 0.3968], ["Ga", "6c", 0, 0, 0.2435]], "relaxed_in": "r²SCAN", "starting_structure": "a calculated one from the Alexandria database"}, "values": {"sites": {"Y": {"Vzz_1e21_V_per_m2": 1.3, "asymmetry": 0.0}, "Cu": {"Vzz_1e21_V_per_m2": 1.36, "asymmetry": 0.0, "isotope": "63Cu", "quadrupole_coupling_size_MHz": 7.22, "highest_NQR_line_MHz": 3.61}, "Au1": {"Vzz_1e21_V_per_m2": 4.69, "asymmetry": 0.0, "Vzz_axis": "along c (towards a neighbouring Ga)", "isotope": "197Au", "quadrupole_coupling_size_MHz": 62.0, "highest_NQR_line_MHz": 31.0}, "Au2": {"Vzz_1e21_V_per_m2": 4.74, "asymmetry": 0.0, "Vzz_axis": "along c (towards a neighbouring Cu)", "isotope": "197Au", "quadrupole_coupling_size_MHz": 62.7, "highest_NQR_line_MHz": 31.4}, "Ga": {"Vzz_1e21_V_per_m2": 4.02, "asymmetry": 0.0, "isotope": "69Ga", "quadrupole_coupling_size_MHz": 16.6, "highest_NQR_line_MHz": 8.3}}}, "ground_state": {"method": "r²SCAN", "program": "dft", "energy_above_hull_meV_per_atom": 60, "magnetic_order": "none"}, "notes_on_the_results": {"notes": ["At Au1, a coarser mesh of k-points changes the gradient by 8%.", "At Au2, a coarser mesh of k-points changes the gradient by 6%.", "By Löwdin's projections in the DFT code, Au1's d orbitals hold 9.68 electrons, and dxy + dx²−y² − (dxz + dyz)/2 − dz² is +0.01, with z along the axis of Vzz; Au2's d orbitals hold 9.61 electrons, and dxy + dx²−y² − (dxz + dyz)/2 − dz² is −0.05, with z along the axis of Vzz. These counts move charge from anions to cations, so they compare only between sites with like neighbours, and to about 0.03 electron. A positive imbalance makes Vzz more positive, but uneven p orbitals, which aren't counted, often outweigh it.", "The gradient at Au1 and Au2 is less sure than the known error says. Those of linear gold(I) were 11 to 38% too small, and those of square-planar gold(III) up to 1.9 mm/s off, most of all where the measured one is near zero.", "At Y, Cu and Ga, a coarser mesh of k-points may change the gradient by up to a quarter, or by 0.04 × 10²¹ V/m² where it is small."]}, "run_times": {"this_property": ["r²SCAN single point with electric field gradients (8 atoms, 3,200 k-points): 82 s on 4 vCPUs (Intel Xeon).", "r²SCAN single point with electric field gradients on a coarser k-mesh as a check (8 atoms, 1,350 k-points): 71 s on 4 vCPUs (Intel Xeon).", "r²SCAN single point (8 atoms, 722 k-points): 33 s on 4 vCPUs (AMD EPYC).", "Together these used 12 vCPU-minutes."]}}